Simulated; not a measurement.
{"formula": "PbIn2SnCl6", "space_group": "R3", "property": "band gap", "method": {"name": "HSE06, without phonons or spin–orbit coupling, but for the values that name the coupling", "program": "dft", "known_error": "In our tests on 56 compounds of Tl, Pb or Bi, HSE06 without spin–orbit coupling missed the measured gap by 0.5 eV on average, and was usually too wide."}, "notes": ["HSE06's band edges were sought on its k-mesh, at points where the ground state's bands lie at or near their edges, and where its own levels pointed to a narrower gap. So a place that symmetry doesn't fix is usually taken from those bands, and is only rough.", "The change that spin–orbit coupling makes to the gap is from HSE06 made self-consistent with it.", "If this is a halide perovskite, its gap with the coupling is far too narrow: in our tests by 0.5 eV with germanium, and in static cubic cells by 1.1 to 2.1 with tin and 1.5 with lead.", "Coordinates of k are in the reciprocal axes of the conventional cell."], "caution": "The crystal's structure or ground state is in some doubt; see the notes after the results.", "structure": {"cell": {"a": 8.084, "c": 15.442}, "sites": [["Pb", "3a", 0, 0, 0], ["In", "3a", 0, 0, 0.259], ["In", "3a", 0, 0, 0.7598], ["Sn", "3a", 0, 0, 0.5031], ["Cl", "9b", 0.0643, 0.4225, 0.7856], ["Cl", "9b", 0.068, 0.6355, 0.2821]], "relaxed_in": "r²SCAN+rVV10", "starting_structure": "a calculated one from the Alexandria database"}, "values": {"band_gap_eV": 3.45, "gap_type": "indirect", "valence_top_at": "zone-boundary point k = (0, 0, 1.5)", "conduction_bottom_at": "near k = (0, 0.62, 0.48)", "least_direct_gap_eV": 3.54, "least_direct_gap_at": "zone-boundary point k = (0, 0, 1.5)", "band_gap_with_spin_orbit_eV": 3.04, "least_direct_gap_with_spin_orbit_eV": 3.21}, "ground_state": {"method": "r²SCAN+rVV10", "program": "dft", "energy_above_hull_meV_per_atom": 63, "band_gap_eV": 2.97, "band_gap_with_spin_orbit_eV": 2.55, "magnetic_order": "none"}, "notes_on_the_results": {"notes": ["The remaining notes are on the crystal's structure and ground state.", "The crystal's relaxation moved far from the starting structure."]}, "run_times": {"this_property": ["HSE06 single point with band energies, 2 runs (10 atoms, bands at 3 k-points): 26 s (3×3×3 k-mesh) and 40 s (50 k-points) on 16 vCPUs (Intel Xeon).", "HSE06+SOC single point with band energies (10 atoms, 3×3×3 k-mesh, bands at 3 k-points): 2.8 min on 16 vCPUs (Intel Xeon).", "Together these used 62 vCPU-minutes."]}}